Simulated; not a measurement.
{"formula": "Ba12IrPd6", "space_group": "R-3", "property": "plasma frequency and Fermi velocity", "method": {"name": "r²SCAN", "program": "The DFT code and BoltzTraP2 26.3.1", "known_error": "In our tests on 28 metals, its plasma frequencies missed the measured ones by 13% in the median and were mostly too high, most of all in the magnets Fe and FeSn, at 1.7 and 2.6 times the measured."}, "notes": ["BoltzTraP2 interpolated the bands from 1136 irreducible k-points. The sums over the Fermi surface are at 300 K, without spin–orbit coupling. The plasma frequency is Drude's, unscreened. All electrons are taken to have one mean free path λ, which isn't calculated. Correlations that make electrons heavier are left out."], "values": {"plasma_frequency_eV": 1.9, "rms_fermi_velocity_1e5_m_per_s": 2.73, "resistivity_times_mean_free_path_1e-16_ohm_m2": 39.2, "lowest_plasma_frequency_eV": 1.7, "highest_plasma_frequency_eV": 1.99, "resistivity_times_mean_free_path_along_best_axis_1e-16_ohm_m2": 36.1, "resistivity_times_mean_free_path_along_worst_axis_1e-16_ohm_m2": 47.2}, "structure": {"cell": {"a": 14.084, "c": 13.32}, "sites": [["Ba", "18f", 0.0229, 0.2154, 0.3938], ["Ba", "18f", 0.0361, 0.197, 0.8816], ["Ir", "3a", 0, 0, 0], ["Pd", "18f", 0.043, 0.2631, 0.6456]], "relaxed_in": "r²SCAN", "starting_structure": "a calculated one from the Alexandria database"}, "ground_state": {"method": "r²SCAN", "program": "dft", "energy_above_hull_meV_per_atom": 45, "magnetic_order": "none"}, "notes_on_the_results": {"notes": ["The plasma frequency is 1.99 eV in the ab plane and 1.70 along c, with a root mean square of 1.90. On their own k-mesh, these sums have 0.74 states per eV and atom at the Fermi level.", "The resistivity times λ is 36.1 × 10⁻¹⁶ Ω m² in the ab plane and 47.2 along c, with a harmonic mean of 39.2."]}, "run_times": {"this_property": ["r²SCAN single point with band energies, 10 runs (19 atoms, 81 k-points): from 27 s (bands at 23 k-points) to 4.1 min (bands at 568 k-points) on 16 vCPUs, summing to 20 min.", "BoltzTraP2, band interpolation and Boltzmann transport, 5 runs (19 atoms, 8 bands): from 3 s (23 irreducible k-points) to 8 s (1,136 irreducible k-points) on 4 vCPUs (AMD EPYC), summing to 21 s.", "Together these used 5.5 vCPU-hours."]}}